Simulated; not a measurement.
{"formula": "Au2MnIn", "space_group": "Fm-3m", "property": "plasma frequency and Fermi velocity", "method": {"name": "r²SCAN", "program": "The DFT code and BoltzTraP2 26.3.1", "known_error": "In our tests on 28 metals, its plasma frequencies missed the measured ones by 13% in the median and were mostly too high, most of all in the magnets Fe and FeSn, at 1.7 and 2.6 times the measured."}, "notes": ["BoltzTraP2 interpolated the bands from 104 irreducible k-points. The sums over the Fermi surface are at 300 K, without spin–orbit coupling. The plasma frequency is Drude's, unscreened. All electrons are taken to have one mean free path λ, which isn't calculated. Correlations that make electrons heavier are left out.", "These are the figures of the magnetic order that is given, and can change much with that order.", "The remaining notes are on the crystal's structure and ground state.", "r²SCAN can give a metal moments that are too large, or that the real one lacks, and can choose the wrong order."], "caution": "The crystal's structure or ground state is in some doubt; see the notes after the results.", "structure": {"cell": {"a": 6.604}, "sites": [["Au", "8c", 0.25, 0.25, 0.25], ["Mn", "4a", 0, 0, 0], ["In", "4b", 0.5, 0.5, 0.5]], "relaxed_in": "r²SCAN", "starting_structure": "a calculated one from the Alexandria database"}, "values": {"plasma_frequency_eV": 7.6, "rms_fermi_velocity_1e5_m_per_s": 10.5, "resistivity_times_mean_free_path_1e-16_ohm_m2": 9.64, "spin_polarisation_of_current_percent": 22}, "ground_state": {"method": "r²SCAN", "program": "dft", "energy_above_hull_meV_per_atom": 67, "magnetic_order": "ferromagnetic", "kind_of_order_is_decided_in_this_method": false}, "notes_on_the_results": {"notes": ["The mean plasma frequency is 5.94 eV for the majority spin and 4.73 eV for the minority spin, which add in squares. In these sums the two spins have 0.12 and 0.23 states per eV and atom, with root-mean-square velocities of 14.0 and 8.14 × 10⁵ m/s. With one relaxation time, the current's spin polarisation is 22%, in favour of the majority spin.", "The remaining notes are on the crystal's structure and ground state.", "The magnetic order is undecided, since the lowest states are too close to rank with confidence."]}, "run_times": {"this_property": ["r²SCAN single point with band energies, 2 runs (4 atoms, 16×16×16 k-mesh, spin-polarised): 13 s (bands at 45 k-points) and 15 s (bands at 104 k-points) on 4 vCPUs (AMD EPYC).", "r²SCAN single point with band energies (4 atoms, 16×16×16 k-mesh, bands at 320 k-points, spin-polarised): 11 s on 16 vCPUs (AMD EPYC).", "BoltzTraP2, band interpolation and Boltzmann transport, 2 runs (4 atoms, 7 bands): 13 s (45 irreducible k-points) and 16 s (104 irreducible k-points) on 4 vCPUs (AMD EPYC).", "Together these used 6.7 vCPU-minutes."]}}